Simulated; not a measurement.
{"formula": "Ag2ZnSiSe4", "space_group": "I-4", "property": "point defect", "of": {"defect": "Ag vacancy", "site": ["Ag", "2c", 0, 0.5, 0.25]}, "method": {"name": "r²SCAN supercell at one k-point, searched from several starting structures in PBEsol, corrected for its size, and set against HSE06's band edges", "program": "VASP 6.6.1, with our DFT code for the band edges and the permittivity, and pydefect 0.10.1 for the correction", "known_error": "This sort of defect wasn't checked systematically, but donors' levels deeper than 0.1 eV were 0.4 eV from measured ones on average, and anion vacancies' 0.6 eV; formation energies were 0.5 eV off for Schottky and Frenkel pairs, nearly all in halides, and a like calculation of neutral oxygen vacancies was 0.8 eV off."}, "notes": ["The remaining notes are on the crystal's structure and ground state.", "r²SCAN puts Cu's and Ag's filled d levels too high, so such a compound's gap is typically 0.6 to 1.1 eV too narrow, and can close."], "values": {"host_band_gap_eV": 1.97, "stable_charges": [0, -1], "transition_levels": [{"charges": "0/-1", "above_valence_band_eV": 0.09, "below_conduction_band_eV": 1.88, "kind": "shallow acceptor"}], "formation_energy_with_fermi_level_at_valence_band_top_eV": {"0": 0.85, "-1": 0.95}, "formation_energy_with_fermi_level_in_mid_gap_eV": -0.04, "growth_for_these_energies": {"favours_the_defect": "most", "chemical_potentials_from_elements_at_0_K_eV": {"Ag": -0.27}, "in_equilibrium_with": ["the phases into which the crystal would decompose, in its place", "elemental Se", "solid ZnSe from the Materials Project", "solid SiSe₂ (structure by analogy)"]}, "opposite_growth": {"chemical_potentials_from_elements_at_0_K_eV": {"Ag": 0.0}, "in_equilibrium_with": ["the phases into which the crystal would decompose, in its place", "elemental Ag"], "adds_to_formation_energy_eV": 0.27}}, "structure": {"cell": {"a": 5.981, "c": 10.79}, "sites": [["Ag", "2a", 0, 0, 0], ["Ag", "2c", 0, 0.5, 0.25], ["Zn", "2b", 0, 0, 0.5], ["Si", "2d", 0, 0.5, 0.75], ["Se", "8g", 0.2096, 0.2645, 0.6295]], "relaxed_in": "r²SCAN", "starting_structure": "a calculated one, made by putting other elements into a structure from the Materials Project or the Crystallography Open Database and relaxing it with the learned potential PET-OMat"}, "ground_state": {"method": "r²SCAN", "program": "our DFT code", "energy_above_hull_meV_per_atom": 6, "magnetic_order": "none"}, "notes_on_the_results": {"notes": ["Charges from +1 to −1 were calculated, in a supercell of 48 atoms whose images lie 10.9 Å apart. There, at one mean-value k-point, away from Γ, VASP relaxed seven defect structures with PBEsol, and then, with r²SCAN, the best at each charge that the defect held. A relaxation stops, often at its first step in the second functional, once it is predicted to gain under 4 meV more in the first or 8 meV in the second, and that gain is counted. One that runs out of steps may have up to 50 meV left. The size correction (after Kumagai and Oba) uses a static permittivity of 9.5 to 10.0 by axis. Of two sites it is on the one that is lowest at a charge of −1, by 0.10 eV in PBEsol. Its other charges were started only there, and on another site its levels may differ.", "Aligned by the mean electrostatic potential, HSE06's valence-band top lies 0.38 eV below r²SCAN's, and its conduction-band bottom 0.21 eV above r²SCAN's, whose gap is 1.38 eV with the supercell's settings. Unless it is said below, a deep level stays put while those edges move, so its depth changes by that edge's shift.", "The level (0/−1) is shallow: no deeper state of its hole was found by a search that began in PBEsol, and a hydrogen-like model with a calculated band mass of 0.65 free-electron masses binds it by roughly 0.092 eV.", "At a charge of −1, its 4 nearest Se (at first 2.69 Å away) move about 0.15 Å inwards.", "These energies put the crystal 6 meV per atom above its competing phases of other formulas, which is within the functional's error, so it is taken as level with them, which narrows the chemical potentials' range or fixes them.", "With the Fermi level less than 1.02 eV below the conduction-band bottom its energy is below zero, so it would form until it had pushed the Fermi level back."]}, "run_times": {"this_property": ["Our DFT code, r²SCAN single point (8 atoms, 4×4×4 k-mesh): 10 s on 4 vCPUs (AMD EPYC).", "Our DFT code, HSE06 single point with band energies (8 atoms, 75 k-points, bands at 2 k-points): 57 s on 16 vCPUs (AMD EPYC).", "Our DFT code, r²SCAN single point with band energies (8 atoms, 5×5×5 k-mesh, bands at 4 k-points): 11 s on 4 vCPUs (AMD EPYC).", "Our DFT code, r²SCAN DFPT Γ-point phonons, permittivity and Born charges with their ground state (8 atoms, 128 k-points, further k-points of its own for the field's response): 70 s on 16 vCPUs (AMD EPYC).", "pydefect, finite-size charge corrections, 6 runs: 2 s each on 4 vCPUs (AMD EPYC), summing to 12 s.", "Its runs, timed or not, include those on the perfect crystal, and any on an element, but not those behind its hull of competing phases."]}}